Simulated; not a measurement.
{"formula": "Zn2SeS", "space_group": "P3m1", "property": "point defect", "of": {"defect": "Gd on Zn's site", "site": ["Zn", "1a", 0, 0, 0]}, "method": {"name": "HSE06 supercell at one k-point, with the atoms held where r²SCAN left them after a search in PBEsol, and corrected for its size, with the 4f electrons of Gd held in the core, as many as Gd³⁺ has", "program": "VASP 6.6.1, with our DFT code for the band gap and the permittivities, and pydefect 0.10.1 for the correction", "known_error": "This sort of defect wasn't checked systematically, but donors' levels deeper than 0.1 eV were 0.3 eV from measured ones on average, and anion vacancies' 0.5 eV; any level at which the 4f shell of Gd gains or loses an electron is missing, and so is any charge that needs one."}, "notes": ["The 4f electrons of Gd are held in the core, so any band edge, level or trapping that they would bring is left out.", "Only the nearest neighbours are listed, so longer bonds may be left out.", "The remaining notes are on the crystal's structure and ground state.", "The gap in r²SCAN is typically 20 to 30% too narrow, by our tests."], "caution": "Some of these results are doubtful; see the notes after them.", "values": {"host_band_gap_eV": 2.66, "stable_charges": [1, 0], "transition_levels": [{"charges": "+1/0", "above_valence_band_eV": 2.63, "below_conduction_band_eV": 0.03, "kind": "shallow donor"}]}, "structure": {"cell": {"a": 3.903, "c": 6.411}, "sites": [["Zn", "1a", 0, 0, 0], ["Zn", "1b", "1/3", "2/3", 0.4775], ["Se", "1a", 0, 0, 0.6166], ["S", "1b", "1/3", "2/3", 0.1136]], "relaxed_in": "r²SCAN", "starting_structure": "a calculated one from the Open Quantum Materials Database"}, "ground_state": {"method": "r²SCAN", "program": "our DFT code", "energy_above_hull_meV_per_atom": 16, "magnetic_order": "none"}, "notes_on_the_results": {"notes": ["Charges from +1 to −3 were calculated, in a supercell of 48 atoms whose images lie 10.1 Å apart. There, at one mean-value k-point, away from Γ, VASP relaxed 19 defect structures with PBEsol, and then, with r²SCAN, the best at each charge that the defect held. A relaxation stops, often at its first step in the second functional, once it is predicted to gain under 4 meV more in the first or 8 meV in the second, and that gain is counted. One that runs out of steps may have up to 50 meV left. The size correction (after Kumagai and Oba) uses a static permittivity of 8.7 to 9.2 by axis. Of two sites it is on the one that is lowest at a charge of +1, by 0.67 eV in PBEsol. Its other charges were started only there, and on another site its levels may differ.", "VASP then ran HSE06 on three of the defect's structures and on the perfect cell, with the atoms held. Those are the states that were stable in r²SCAN or might become so, and the hybrid hasn't tested any other charge. The valence-band top is the perfect cell's highest level, moved by r²SCAN's step from its k-point to the true top, and the gap of 2.7 eV is HSE06's by our DFT code.", "As the Fermi level rises through the gap, the defect's charge goes from +1 to 0. (+1/0) is shallow: no deeper state of its electron was found, and a hydrogen-like model with a calculated band mass of 0.18 free-electron masses binds it by roughly 0.031 eV. No negative state was found to be stable in the gap (though the crossing (+1/−1) lies only 0.23 eV inside the conduction band).", "Counting from the valence-band top, the study from r²SCAN's energies, in the same gap, has (+1/0) shallow, about 0.031 eV from the conduction-band bottom by a hydrogen-like model.", "At a charge of +1, it has 3 S at 2.63 Å and 2 Se at 2.85 to 3.18 Å, where Zn had 3 S at 2.37 Å and 1 Se at 2.46 Å, and lies 0.5 Å off the site.", "A shallow level's depth isn't the hybrid's own, since the model takes its mass and permittivity from the study in r²SCAN. HSE06 often makes so wide a gap too narrow, by a few tenths of an eV or, in the widest, by over 2 eV, so levels may lie further from one edge or both than is given, and one just inside the true gap may be missed.", "The remaining notes are on the crystal's structure and ground state.", "Another structure of this formula, one from the Materials Project in space group P-4m2, lies 6 meV per atom below the crystal."]}, "run_times": {"this_property": ["Our DFT code, r²SCAN single point (4 atoms, 144 k-points): 4 s on 4 vCPUs (AMD EPYC).", "Our DFT code, HSE06 single point (4 atoms, 144 k-points): 11 s on 16 vCPUs (AMD EPYC).", "Our DFT code, r²SCAN single point with band energies (4 atoms, 288 k-points, bands at 4 k-points): 7 s on 4 vCPUs (AMD EPYC).", "Our DFT code, r²SCAN DFPT Γ-point phonons, permittivity and Born charges with their ground state (4 atoms, 240 k-points, further k-points of its own for the field's response): 36 s on 4 vCPUs (AMD EPYC).", "pydefect, finite-size charge corrections, 23 runs: 2 to 4 s each on 4 vCPUs, summing to 63 s.", "Its runs, timed or not, include those on the perfect crystal, and the semilocal search for the defect's structures."]}}